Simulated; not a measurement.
{"formula": "PtAs", "space_group": "P-3m1", "property": "orbital make-up of the electronic states", "method": {"name": "r²SCAN, with Löwdin's projections of the states", "program": "our DFT code", "known_error": "In our tests on 61 crystals, our DFT code and VASP agreed within 0.05 eV on a centre and 1 point on a share nine times in ten, but another choice of orbitals often changes a share by 10 to 60% of itself, and typically moves a centre by 0.1 eV, or by 0.3 for an early metal's d and 0.7 for a metal's p."}, "notes": ["Our DFT code projects the states on free atoms' orbitals, made orthogonal by Löwdin's method, and our own script averages over energy, so counts and shares are approximate.", "A shell's centre is the mean energy of the middle 80% of its filled states, over all its element's atoms, and its marks are the means around their 10% and 90% points. Its count includes its share of the bonds, so a formally empty shell has one too.", "Energies are from the Fermi level, and states are counted down to −12 eV, or −17 for As 4s and As 4p. A shell may have gaps between its marks, so its centre is a mean and needn't be a level. Weight in a distant band can pull a mark far out, and the centre too.", "Densities of states are of both spins, and are converged to about 5%, except beside narrow peaks and in dips. Those at the Fermi level are averaged over about 0.1 eV, so beside a steep edge they take in its tail.", "The rest of the states lies in shells that aren't named, such as most elements' outer s, or in no orbital, as between the atoms. Most metals' empty p shells aren't projected on, so their neighbours' counts and shares take in part of that weight.", "These states are calculated without spin–orbit coupling, which would split Pt 5d."], "structure": {"cell": {"a": 3.837, "c": 6.083}, "sites": [["Pt", "2d", "1/3", "2/3", 0.1365], ["As", "2c", 0, 0, 0.2938]], "relaxed_in": "r²SCAN", "starting_structure": "a calculated one from the Alexandria database"}, "values": {"filled_shells": {"Pt 5d": {"electrons_per_atom": 8.8, "centre_eV": -3.57, "lower_mark_eV": -5.8, "upper_mark_eV": -1.9}, "As 4s": {"electrons_per_atom": 1.7, "centre_eV": -11.4, "lower_mark_eV": -13.1, "upper_mark_eV": -4.2}, "As 4p": {"electrons_per_atom": 3.3, "centre_eV": -4.08, "lower_mark_eV": -6.9, "upper_mark_eV": -0.7}}, "states_at_the_fermi_level_per_eV_per_atom": 0.36, "mean_states_per_eV_per_atom_in_ranges_from_the_fermi_level": {"−1.5 to 0 eV": 0.45, "−0.3 to 0 eV": 0.43, "0 to 0.3 eV": 0.31, "0 to 1.5 eV": 0.3}, "shares_at_the_fermi_level_percent": {"As 4p": 55, "Pt 5d": 28, "As 4s": 5, "the rest": 12}, "states_at_the_fermi_level_per_eV_per_atom_of_its_element": {"Pt 5d": 0.2, "As 4s": 0.037, "As 4p": 0.39}}, "ground_state": {"method": "r²SCAN", "program": "our DFT code", "energy_above_hull_meV_per_atom": 54, "magnetic_order": "none"}, "notes_on_the_results": {"notes": ["Within 1.5 eV of the Fermi level the density of states, per eV and atom and averaged over about 0.1 eV, is highest (0.51) at −0.45 eV. Within 1.5 eV of the Fermi level it is lowest (0.28) at +0.80 eV."]}, "run_times": {"this_property": ["Our DFT code, r²SCAN single point with density of states (4 atoms, 726 k-points, 4,400-point k-mesh for the density of states): 19 s on 4 vCPUs (AMD EPYC)."]}}